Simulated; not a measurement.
{"formula": "Sr2Ca8Zn", "space_group": "C2/m", "property": "orbital make-up of the electronic states", "method": {"name": "r²SCAN, with Löwdin's projections of the states", "program": "our DFT code", "known_error": "In our tests on 61 crystals, our DFT code and VASP agreed within 0.05 eV on a centre and 1 point on a share nine times in ten, but another choice of orbitals often changes a share by 10 to 60% of itself, and typically moves a centre by 0.1 eV, or by 0.3 for an early metal's d and 0.7 for a metal's p."}, "notes": ["Our DFT code projects the states on free atoms' orbitals, made orthogonal by Löwdin's method, and our own script averages over energy, so counts and shares are approximate."], "caution": "Some of these results are doubtful; see the notes after them.", "values": {"filled_shells": null, "shares_at_the_fermi_level_percent": null}, "structure": {"cell": {"a": 20.039, "b": 6.07, "c": 7.702, "beta": 97.29}, "sites": [["Sr", "4i", 0.2863, 0, 0.3476], ["Ca", "4i", 0.0826, 0, 0.381], ["Ca", "4i", 0.1372, 0, 0.8847], ["Ca", "4i", 0.3342, 0, 0.8475], ["Ca", "4i", 0.4784, 0, 0.2337], ["Zn", "2a", 0, 0, 0]], "relaxed_in": "r²SCAN", "starting_structure": "a calculated one from the Alexandria database"}, "ground_state": {"method": "r²SCAN", "program": "our DFT code", "energy_above_hull_meV_per_atom": 66, "magnetic_order": "ferromagnetic", "kind_of_order_is_decided_in_this_method": false}, "notes_on_the_results": {"notes": ["A run for this analysis departs from the ground state's: a moment differs by 0.19 μB. So one of the two isn't converged, or they are in different states. For that reason its figures, which follow, don't count as the crystal's values. Filled states per atom, of the shells that this analysis covers, with their centre, and in brackets their mean energies around the 10% and the 90% mark: Zn 3d, 10.0 electrons at −7.16 eV (−7.25 to −7.09). Energies are from the Fermi level, and states are counted down to −17 eV. A shell may have gaps between its marks, and a little weight in a distant band can pull either one far out.", "A run for this analysis departs from the ground state's: a moment differs by 0.19 μB. So one of the two isn't converged, or they are in different states. For that reason its figures, which follow, don't count as the crystal's values. States at the Fermi level, per eV and per atom of each element: Sr 4d 0.983, Ca 3d 0.693 and Zn 3d 0.006. So the states there are 18% Sr 4d, 51% Ca 3d and 30% in other orbitals. The d shells of Sr and Ca are wide enough to take in part of their neighbours' states, so their shares can be too high. All the states, of both spins, per eV and atom: 0.981 at the Fermi level. Below it they average 0.920 over 0.3 eV and 0.749 over 1.5 eV, and above it 1.002 and 1.290. Within 1.5 eV of the Fermi level, and averaged over about 0.1 eV, that density is highest (1.55) at +0.55 eV. It is lowest (0.51) at the lower end of that range.", "The remaining notes are on the crystal's structure and ground state.", "The magnetic order is undecided, since the lowest states are too close to rank with confidence. DFT often gives a metal weak moments that the real one lacks, so this one's may not be real."]}, "run_times": {"this_property": ["Our DFT code, r²SCAN single point with density of states, 8 runs (11 atoms, 1,296-point k-mesh for the density of states, spin-polarised): from 4.8 min (180 k-points) to 11 min (567 k-points) on 16 vCPUs (AMD EPYC), summing to 62 min.", "Of these, the runs added for the analysis of the shells (methods run: r²SCAN) used 8.3 vCPU-hours.", "Of these, the runs added for the analysis of the Fermi level (methods run: r²SCAN) used 8.2 vCPU-hours.", "A calculation may also rest on runs that weren't added for it."]}}